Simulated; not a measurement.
{"formula": "PuPO4", "space_group": "P2_1/c", "property": "magnetic ground state among collinear orders", "method": {"name": "r²SCAN+U (U = 1 eV on Pu)", "program": "dft", "known_error": "Our tests don't give its error for the magnetic order of a compound of Np or Pu, and it can choose the wrong order, or give one to a crystal that really has none."}, "notes": ["The moments are spins alone, and a site's is that within a sphere whose radius is about 0.4 of its atom's shortest bond.", "The values with spin–orbit coupling rest on a further run, with no atom moved and the spins started along c. All the others leave it out.", "The moments on plutonium are the spins alone, without the orbital moment, which opposes the spin and is usually as large or larger. The real moments on plutonium, and their order, may be quite different, or they may vanish. With five 5f electrons plutonium's real moment is about 1 μB at most, and with six it is zero, so a larger spin here doesn't mean a larger real moment.", "With spin–orbit coupling a gap in r²SCAN+U is usually too narrow, so it needn't be nearer the real one than the gap without."], "caution": "Some of these results are doubtful; see the notes after them.", "structure": {"cell": {"a": 6.433, "b": 7.029, "c": 8.143, "beta": 126.35}, "sites": [["Pu", "4e", 0.1838, 0.1654, 0.286], ["P", "4e", 0.3053, 0.6654, 0.1914], ["O", "4e", 0.1121, 0.6671, 0.6124], ["O", "4e", 0.1926, 0.509, 0.2498], ["O", "4e", 0.3306, 0.6062, 0.0218], ["O", "4e", 0.4176, 0.2187, 0.1313]], "relaxed_in": "r²SCAN+U (U = 1 eV on Pu)", "starting_structure": "a calculated one from the Materials Project"}, "values": {"magnetic_order": "antiferromagnetic", "kind_of_order_is_decided_in_this_method": false, "net_moment_μB_per_formula_unit": 0.0, "site_moments_μB": {"Pu": [4.51, -4.51]}, "with_spin_orbit": {"sizes_of_spin_moments_μB": {"Pu": 4.35}}, "without_it_on_the_same_k_points": {"sizes_of_spin_moments_μB": {"Pu": 4.51}}, "list_of_orders": [{"order": "the ground state's order (spins opposed in all of the Pu–Pu pairs at 4.08 Å, all at 4.16 Å and none at 5.32 Å)", "energy_meV_per_magnetic_atom": -0.4}, {"order": "parallel spins", "energy_meV_per_magnetic_atom": 0}, {"order": "spins opposed in all of the Pu–Pu pairs at 4.08 Å, none at 4.16 Å and all at 5.32 Å", "energy_meV_per_magnetic_atom": 0.1}, {"order": "spins opposed in half of the Pu–Pu pairs at 4.08 Å, all at 4.16 Å and half at 5.32 Å", "energy_meV_per_magnetic_atom": 0.2}]}, "ground_state": {"method": "r²SCAN+U", "program": "dft", "energy_above_hull_meV_per_atom": 0}, "notes_on_the_results": {"notes": ["By their coarse meshes of k-points, the list's energies can be several meV off.", "The lowest orders that were compared lie within 1 meV per magnetic atom of each other, so in this method the crystal would order only below about 10 K, if at all, unless other pairs of spins couple more strongly.", "The magnetic order is undecided, since the lowest states are too close to rank with confidence. One of them has a net moment of 5.0 μB per formula unit, and the values are for another. Spins are opposed in all of the Pu–Pu pairs at 4.08 Å and in all at 4.16 Å. The spins form alternating (100) layers, 1.9 to 3.3 Å apart.", "This is the lowest state found from 13 collinear starts. The list's distances and energies, per Pu, are from rougher runs with fewer k-points, on the structure relaxed from parallel spins. With the full k-points, and relaxed only where that promised a gain, this state lies 0.3 meV per Pu below parallel spins. Relaxing this order promised next to no gain, so its structure is the one to which the parallel start relaxed. In the rougher runs, an opposed order at +0.6 meV per Pu has a gap in r²SCAN+U that is 0.12 eV wider than parallel spins'. The list leaves out further states, from +0.3 up.", "The electrons with a U may settle in several states, and this is the lowest that a search found in this cell."]}}